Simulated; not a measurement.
{"formula": "Ag2Bi2O2SeS", "space_group": "P4mm", "property": "Seebeck coefficient against doping and temperature", "of": {"carriers": "holes"}, "method": {"name": "Boltzmann equation at a constant relaxation time, on r²SCAN's bands with spin–orbit coupling", "program": "The DFT code and BoltzTraP2 26.3.1", "known_error": "In our tests on 18 doped crystals with gaps under 1 eV in r²SCAN, it missed 76 measured coefficients by 24 μV/K in the median, and nine in ten by under 100. Our checks add no k-points between the lines that a note describes, so a value can occasionally be off by several times what they show, above all where many bands cross near an edge, as in a supercell."}, "notes": ["The undoped values hang on the gap, and the coefficient above all on the assumption that electrons and holes have the same relaxation time. At 300 K they hold only for a perfect crystal, since a real one's defects can outnumber so few carriers.", "Each mass is that of one parabolic band with as many holes and the same conductivity or Seebeck coefficient. Those are of the holes alone, and count the undoped crystal's own among them.", "The values without an axis are for grains of all orientations side by side.", "While one sign of carrier conducts, the coefficient depends on how the relaxation time changes with energy, and not on its length. The second set of values has scattering in proportion to the density of states, which in doped crystals missed measurements by more, nearly always falling short, and sometimes had the wrong sign.", "Doping only moves the Fermi level in the static crystal's bands, which is crude at 10²¹ per cm³. Phonon drag and polarons are left out, and whether the crystal can be so doped or so heated isn't calculated.", "The remaining notes are on the crystal's structure and ground state.", "The ground state's two gaps alone don't show whether spin–orbit coupling has inverted the bands.", "r²SCAN puts Cu's and Ag's filled d levels too high, so such a compound's gap is typically 0.6 to 1.1 eV too narrow, and can close.", "With spin–orbit coupling a gap in r²SCAN is usually too narrow, unless the bands are inverted, so it needn't be nearer the real one than the gap without."], "caution": "Some of these results are doubtful; see the notes after them.", "structure": {"cell": {"a": 3.967, "c": 9.389}, "sites": [["Ag", "2c", 0.5, 0, 0], ["Bi", "1a", 0, 0, 0.356], ["Bi", "1b", 0.5, 0.5, 0.6194], ["O", "2c", 0.5, 0, 0.4865], ["Se", "1a", 0, 0, 0.7914], ["S", "1b", 0.5, 0.5, 0.1914]], "relaxed_in": "r²SCAN", "starting_structure": "a calculated one from the Open Quantum Materials Database"}, "values": {"net_doping_per_cm3": [1e+18, 1e+19, 1e+20, 1e+21], "seebeck_coefficient_microvolt_per_K": {"300 K": [537, 342, 173, 82], "600 K": [529, 479, 291, 136], "900 K": [-100, 331, 350, 173]}, "seebeck_coefficient_with_scattering_by_density_of_states_microvolt_per_K": {"300 K": [460, 264, 88, -11], "600 K": [-195, 351, 184, 45], "900 K": [-310, -261, 213, 98]}, "seebeck_coefficient_by_axis_microvolt_per_K": {"a": {"300 K": [540, 345, 176, 87], "600 K": [539, 485, 297, 142], "900 K": [-99, 338, 356, 178]}, "c": {"300 K": [527, 331, 159, 47], "600 K": [477, 444, 255, 94], "900 K": [-102, 284, 310, 133]}}, "conductivity_over_relaxation_time_1e18_per_ohm_m_s": {"300 K": [0.049, 0.48, 4.5, 30], "600 K": [0.04, 0.34, 3.2, 24], "900 K": [0.29, 0.34, 2.4, 20]}, "conductivity_over_relaxation_time_by_axis_1e18_per_ohm_m_s": {"a": {"300 K": [0.06, 0.6, 5.5, 39], "600 K": [0.05, 0.43, 4.1, 32], "900 K": [0.38, 0.44, 3.2, 27]}, "c": {"300 K": [0.026, 0.26, 2.3, 12], "600 K": [0.018, 0.15, 1.4, 8.6], "900 K": [0.12, 0.13, 0.91, 6.5]}}, "undoped_seebeck_coefficient_microvolt_per_K": {"300 K": -311, "600 K": -191, "900 K": -154}, "undoped_seebeck_coefficient_with_scattering_by_density_of_states_microvolt_per_K": {"300 K": -885, "600 K": -454, "900 K": -302}, "undoped_seebeck_coefficient_by_axis_microvolt_per_K": {"a": {"300 K": -293, "600 K": -184, "900 K": -156}, "c": {"300 K": -384, "600 K": -222, "900 K": -145}}, "undoped_conductivity_over_relaxation_time_1e18_per_ohm_m_s": {"300 K": 4.4e-05, "600 K": 0.028, "900 K": 0.31}, "undoped_conductivity_over_relaxation_time_by_axis_1e18_per_ohm_m_s": {"a": {"300 K": 5.3e-05, "600 K": 0.034, "900 K": 0.4}, "c": {"300 K": 2.7e-05, "600 K": 0.014, "900 K": 0.13}}, "undoped_carriers_of_each_sign_per_cm3": {"300 K": 280000000000000.0, "600 K": 2.2e+17, "900 K": 3e+18}, "fermi_level_below_the_valence_band_top_eV": {"300 K": [-0.09, -0.03, 0.04, 0.16], "600 K": [-0.26, -0.15, -0.02, 0.13], "900 K": [-0.38, -0.29, -0.12, 0.09]}, "conductivity_mass_in_electron_masses": {"300 K": [0.58, 0.58, 0.63, 0.95], "600 K": [0.83, 0.84, 0.88, 1.2], "900 K": [1.1, 1.1, 1.2, 1.4]}, "seebeck_mass_in_electron_masses": {"300 K": [1.4, 1.4, 1.6, 2.8], "600 K": [2.1, 2.1, 2.2, 2.7], "900 K": [2.4, 2.4, 2.4, 2.5]}, "highest_power_factor_over_relaxation_time_1e10_W_per_m_K2_s": {"300 K": 20, "600 K": 45, "900 K": 61}, "doping_at_that_power_factor_per_cm3": {"300 K": 1e+21, "600 K": 8e+20, "900 K": 1e+21}, "seebeck_coefficient_at_that_power_factor_microvolt_per_K": {"300 K": 82, "600 K": 147, "900 K": 173}, "with_a_coefficient_of_at_least_100_microvolt_per_K": {"highest_power_factor_over_relaxation_time_1e10_W_per_m_K2_s": {"300 K": 18}, "doping_at_that_power_factor_per_cm3": {"300 K": 5e+20}, "seebeck_coefficient_at_that_power_factor_microvolt_per_K": {"300 K": 101}}, "gap_of_these_bands_eV": 0.55}, "ground_state": {"method": "r²SCAN", "program": "dft", "energy_above_hull_meV_per_atom": 6, "magnetic_order": "none"}, "notes_on_the_results": {"notes": ["The undoped crystal's own electrons and holes change the coefficient by 10 μV/K or more up to 10¹⁸ per cm³ at 600 K and up to 10¹⁹ at 900 K, and the second set's often at heavier doping and lower temperature too. Those values, of which some even have their sign reversed, hang on the gap, and on giving electrons and holes the same relaxation time. r²SCAN usually makes a gap too narrow. HSE06 gives these bands a gap of 0.92 eV.", "The bands have a gap of 0.55 eV, against a gap of 0.79 eV without spin–orbit coupling.", "Within 0.3 eV of their top, the valence bands have maxima at a point near k = (0.19, 0.19, 0) (4 valleys, in one spin–orbit branch), at a point near k = (0.19, 0.19, 0) (4 valleys, in one spin–orbit branch, 0.07 eV lower), at a point near k = (0.36, 0, 0.5) (4 valleys, in one spin–orbit branch, 0.19 eV lower) and at Z (one valley, 0.21 eV lower). Here k is in the reciprocal axes of the conventional cell. Valleys with a barrier of under 15 meV between them count as one. Where the coupling parts the spins, a valley that is named for a point may lie beside it. Where two bands cross, the interpolation can make the crossing look like a valley.", "The sums count the calculated bands' states within 1.2 eV of the band edges, with BoltzTraP2's limit on the Fermi function's argument (fd._FD_XMAX) set to 60. For the second set, our script finds the mean squared velocity at each energy in bins of 0.005 meV, on up to eight randomly shifted k-meshes.", "BoltzTraP2 interpolated the bands from 1,069 k-points that symmetry leaves distinct, and misses further points near the edges by about 1 meV. The crystal's lattice planes lie up to 9.4 Å apart, so each k-point near a band edge was put on a line of 16 across the zone, at right angles to those planes. As a check, the sums were repeated with lines of half as many, and with a Fourier series that is smoother from one line to the next, each time with other random shifts. That changes the given tables of Seebeck coefficients and conductivities by 1% or less, with a coefficient's size taken as at least 86 μV/K and at most 500.", "The highest power factor is sought among the dopings of 10¹⁷ to 10²¹ per cm³ that give the coefficient the carriers' own sign, and leave the Fermi level within 0.5 eV of the gap. At 300 and 900 K it is still rising at one of those limits. At 300 K its coefficient is under 100 μV/K in size, so the carriers' own conduction of heat would leave a poor thermoelectric."]}, "run_times": {"this_property": ["r²SCAN+SOC single point with band energies, 3 runs (8 atoms, 128 k-points): from 9 s (bands at 40 k-points) to 61 s (bands at 137 k-points) on 16 vCPUs, summing to 85 s.", "r²SCAN+SOC single point with band energies (8 atoms, 128 k-points, bands at 3 k-points): 29 s on 4 vCPUs (Intel Xeon).", "r²SCAN+SOC single point with band energies, 4 runs (8 atoms, 128 k-points, bands at 198 k-points): 5.4 to 8.5 min each on 4 vCPUs (Intel Xeon), summing to 25 min.", "BoltzTraP2, band interpolation and Boltzmann transport, 3 runs (8 atoms, 12 bands): from 32 s to 50 s (both of those: 1,069 irreducible k-points) on 4 vCPUs (AMD EPYC), summing to 2.0 min.", "BoltzTraP2, band interpolation and search for valleys (8 atoms, 12 bands, 283 irreducible k-points): 11 s on 4 vCPUs (AMD EPYC).", "Together these used 2.2 vCPU-hours."]}}